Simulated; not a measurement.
{"formula": "Cu2Ga2Te3Se", "space_group": "C2", "property": "Seebeck coefficient against doping and temperature", "of": {"carriers": "electrons"}, "method": {"name": "Boltzmann equation at a constant relaxation time, on r²SCAN's bands with spin–orbit coupling and without rVV10", "program": "The DFT code and BoltzTraP2 26.3.1", "known_error": "In our tests on 18 doped crystals with gaps under 1 eV in r²SCAN, it missed 76 measured coefficients by 24 μV/K in the median, and nine in ten by under 100."}, "notes": ["BoltzTraP2 interpolated the bands from 394 k-points that symmetry leaves distinct, and misses further points near the edges by about 1 meV.", "The undoped values hang on the gap, and the coefficient above all on the assumption that electrons and holes have the same relaxation time. At 300 and 600 K they hold only for a perfect crystal, since a real one's defects can outnumber so few carriers. At 300 K the coefficient can be tens of μV/K off, since the sums count no state over 18 kT from the Fermi level.", "Each mass is that of one parabolic band with as many electrons and the same conductivity or Seebeck coefficient. Those are of the electrons alone, and count the undoped crystal's own among them.", "The values without an axis are for grains of all orientations side by side. In so low a symmetry the axes are the conductivity's principal ones, which are found anew at each doping and temperature.", "While one sign of carrier conducts, the coefficient depends on how the relaxation time changes with energy, and not on its length. The second set of values has scattering in proportion to the density of states, which in doped crystals missed measurements by more, nearly always falling short, and sometimes had the wrong sign.", "Doping only moves the Fermi level in the static crystal's bands, which is crude at 10²¹ per cm³. Phonon drag and polarons are left out, and whether the crystal can be so doped or so heated isn't calculated.", "The remaining notes are on the crystal's structure and ground state.", "r²SCAN+rVV10 puts Cu's and Ag's filled d levels too high, so such a compound's gap is typically 0.6 to 1.1 eV too narrow, and can close.", "With spin–orbit coupling a gap in r²SCAN+rVV10 is usually too narrow, so it needn't be nearer the real one than the gap without."], "caution": "Some of these results are doubtful; see the notes after them.", "structure": {"cell": {"a": 13.084, "b": 5.904, "c": 5.892, "beta": 116.37}, "sites": [["Cu", "4c", 0.1186, 0, 0.855], ["Ga", "4c", 0.1218, 0.4757, 0.3821], ["Te", "2a", 0, 0.7454, 0], ["Te", "4c", 0.2498, 0.736, 0.7638], ["Se", "2b", 0, 0.2333, 0.5]], "relaxed_in": "r²SCAN+rVV10", "starting_structure": "a calculated one from the Open Quantum Materials Database"}, "values": {"net_doping_per_cm3": [1e+18, 1e+19, 1e+20, 1e+21], "seebeck_coefficient_microvolt_per_K": {"300 K": [-192, -106, -64, null], "600 K": [-363, -217, -124, null], "900 K": [-361, -313, -181, null]}, "seebeck_coefficient_with_scattering_by_density_of_states_microvolt_per_K": {"300 K": [-125, 17, -11, null], "600 K": [-227, -57, 3, null], "900 K": [-284, -132, -11, null]}, "seebeck_coefficient_by_axis_microvolt_per_K": {"best conducting": {"300 K": [-194, -111, -66, null], "600 K": [-369, -223, -125, null], "900 K": [-380, -316, -180, null]}, "second": {"300 K": [-192, -108, -66, null], "600 K": [-365, -220, -128, null], "900 K": [-369, -318, -186, null]}, "third": {"300 K": [-190, -99, -60, null], "600 K": [-352, -205, -118, null], "900 K": [-326, -300, -174, null]}}, "conductivity_over_relaxation_time_1e18_per_ohm_m_s": {"300 K": [0.29, 2.0, 11, null], "600 K": [0.19, 1.6, 10, null], "900 K": [0.19, 1.2, 9.1, null]}, "conductivity_over_relaxation_time_by_axis_1e18_per_ohm_m_s": {"best conducting": {"300 K": [0.32, 2.2, 13, null], "600 K": [0.22, 1.8, 12, null], "900 K": [0.22, 1.4, 11, null]}, "second": {"300 K": [0.28, 1.9, 11, null], "600 K": [0.19, 1.5, 10, null], "900 K": [0.19, 1.2, 9.3, null]}, "third": {"300 K": [0.26, 1.7, 8.7, null], "600 K": [0.17, 1.3, 8.0, null], "900 K": [0.16, 0.98, 7.0, null]}}, "undoped_seebeck_coefficient_microvolt_per_K": {"300 K": -680, "600 K": -331, "900 K": -213}, "undoped_seebeck_coefficient_with_scattering_by_density_of_states_microvolt_per_K": {"300 K": -976, "600 K": -484, "900 K": -320}, "undoped_seebeck_coefficient_by_axis_microvolt_per_K": {"best conducting": {"300 K": -753, "600 K": -376, "900 K": -252}, "second": {"300 K": -692, "600 K": -336, "900 K": -224}, "third": {"300 K": -586, "600 K": -271, "900 K": -152}}, "undoped_conductivity_over_relaxation_time_1e18_per_ohm_m_s": {"300 K": 1.1e-05, "600 K": 0.0096, "900 K": 0.13}, "undoped_conductivity_over_relaxation_time_by_axis_1e18_per_ohm_m_s": {"best conducting": {"300 K": 1.2e-05, "600 K": 0.01, "900 K": 0.14}, "second": {"300 K": 1.1e-05, "600 K": 0.0094, "900 K": 0.13}, "third": {"300 K": 1.1e-05, "600 K": 0.0088, "900 K": 0.11}}, "undoped_carriers_of_each_sign_per_cm3": {"300 K": 30000000000000.0, "600 K": 3.9e+16, "900 K": 7.3e+17}, "fermi_level_above_the_conduction_band_bottom_eV": {"300 K": [0.02, 0.14, 0.28, null], "600 K": [-0.06, 0.08, 0.26, null], "900 K": [-0.16, 0.0, 0.21, null]}, "conductivity_mass_in_electron_masses": {"300 K": [0.098, 0.14, 0.25, null], "600 K": [0.15, 0.18, 0.27, null], "900 K": [0.22, 0.24, 0.31, null]}, "seebeck_mass_in_electron_masses": {"300 K": [0.09, 0.18, 0.47, null], "600 K": [0.18, 0.26, 0.51, null], "900 K": [0.34, 0.38, 0.58, null]}, "highest_power_factor_over_relaxation_time_1e10_W_per_m_K2_s": {"300 K": 6.3, "600 K": 24, "900 K": 44}, "doping_at_that_power_factor_per_cm3": {"300 K": 6e+20, "600 K": 7e+20, "900 K": 9e+20}, "seebeck_coefficient_at_that_power_factor_microvolt_per_K": {"300 K": -38, "600 K": -73, "900 K": -96}, "with_a_coefficient_of_at_least_100_microvolt_per_K": {"highest_power_factor_over_relaxation_time_1e10_W_per_m_K2_s": {"300 K": 3.5, "600 K": 18, "900 K": 44}, "doping_at_that_power_factor_per_cm3": {"300 K": 2e+19, "600 K": 2e+20, "900 K": 7e+20}, "seebeck_coefficient_at_that_power_factor_microvolt_per_K": {"300 K": -100, "600 K": -100, "900 K": -101}}, "gap_of_these_bands_eV": 0.58}, "ground_state": {"method": "r²SCAN+rVV10", "program": "dft", "energy_above_hull_meV_per_atom": 12, "magnetic_order": "none"}, "notes_on_the_results": {"notes": ["The undoped crystal's own electrons and holes change the coefficient by 10 μV/K or more up to 10¹⁸ per cm³ at 900 K, and the second set's often at heavier doping and lower temperature too. Those values hang on the gap, and on giving electrons and holes the same relaxation time. r²SCAN usually makes a gap too narrow. HSE06 gives these bands a gap of 1.19 eV.", "The bands have a gap of 0.58 eV, against a gap of 0.71 eV without spin–orbit coupling.", "Within 0.3 eV of their bottom, the conduction bands have minima at Γ (one valley) and at the zone-boundary point k = (0.5, 0.5, −0.5) (2 valleys, 0.16 eV higher). Here k is in the reciprocal axes of the conventional cell. Valleys with a barrier of under 15 meV between them count as one.", "A null Seebeck coefficient at one doping is where the Fermi level would lie over 0.5 eV beyond the gap, which wasn't calculated.", "The highest power factor is sought among the dopings of 10¹⁷ to 10²¹ per cm³ that give the coefficient the carriers' own sign, and leave the Fermi level within 0.5 eV of the gap. At 300 and 600 K it is still rising at one of those limits. At 300, 600 and 900 K its coefficient is under 100 μV/K in size, so the carriers' own conduction of heat would leave a poor thermoelectric."]}, "run_times": {"this_property": ["r²SCAN single point, 2 runs (8 atoms): 8 s (48 k-points) and 24 s (200 k-points) on 4 vCPUs (Intel Xeon).", "r²SCAN single point with band energies (8 atoms, 135 k-points, bands at 179 k-points): 26 s on 16 vCPUs (Intel Xeon).", "r²SCAN single point with band energies (8 atoms, 135 k-points, bands at 5 k-points): 22 s on 4 vCPUs (Intel Xeon).", "r²SCAN+SOC single point with band energies, 4 runs (8 atoms, 96 k-points): from 92 s (bands at 40 k-points) to 7.6 min (bands at 187 k-points) on 16 vCPUs (Intel Xeon), summing to 15 min.", "BoltzTraP2, band interpolation and Boltzmann transport (8 atoms, 12 bands, 394 irreducible k-points): 21 s on 4 vCPUs (AMD EPYC).", "BoltzTraP2, band interpolation and search for valleys (8 atoms, 12 bands, 394 irreducible k-points): 15 s on 4 vCPUs (AMD EPYC).", "Together these used 4.1 vCPU-hours."]}}